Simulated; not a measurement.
{"formula": "Fe2CrSi", "space_group": "Fm-3m", "property": "a calculation that gave no result", "of": {"calculation": "the electrons' response", "settings": {"functional": "hse06"}}, "method": {"name": "the electrons' response in HSE06, for the crystal as relaxed in r²SCAN", "program": "dft"}, "notes": ["The remaining notes are on the crystal's structure and ground state.", "r²SCAN puts the magnetic metals Cr, Fe and Co too low in energy beside many of their compounds, so one that has been made can seem unstable, most of all where that element is among its competing phases.", "In an intermetallic compound, boride, carbide or silicide of a transition metal, the gap in r²SCAN can be too wide as well as too narrow.", "r²SCAN can choose the wrong magnetic order, or give one to a crystal that really has none."], "structure": {"cell": {"a": 5.558}, "sites": [["Fe", "8c", 0.25, 0.25, 0.25], ["Cr", "4a", 0, 0, 0], ["Si", "4b", 0.5, 0.5, 0.5]], "relaxed_in": "r²SCAN", "starting_structure": "a calculated one from the Materials Cloud three-dimensional crystals database, as copied in the data set Massive Atomic Diversity"}, "ground_state": {"method": "r²SCAN", "program": "dft", "energy_above_hull_meV_per_atom": 123, "magnetic_order": "antiferromagnetic"}, "notes_on_the_results": {"notes": ["The electrons, or their response, did not reach self-consistency."]}, "run_times": {"this_calculation": ["HSE06 single point (8 atoms, 96 k-points, spin-polarised): 21 s on 16 vCPUs (AMD EPYC).", "HSE06 DFPT permittivity and Born charges with their ground state, stopped by an error, 2 runs (8 atoms, 96 k-points, spin-polarised): 5.5 to 7.2 min each on 16 vCPUs (AMD EPYC).", "Together these used 3.5 vCPU-hours."]}}